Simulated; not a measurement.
{"formula": "C3H3LiMnO6", "space_group": "P2_13", "property": "orbital make-up of the electronic states", "method": {"name": "r²SCAN+U+rVV10 (U = 1.7 eV on Mn), with Löwdin's projections of the states", "program": "our DFT code", "known_error": "In our tests on eleven compounds of Cr to Ni, VASP's U, which acts on other orbitals than our DFT code's, gave the d states 1 to 9 points more of the valence edge, in one made the lowest empty state another band's, and moved the d states' centre up by up to 0.4 eV and the anion's p down by up to 0.6 in the five where those were compared, while another choice of orbitals often changes a share by 10 to 60% of itself."}, "notes": ["Our DFT code projects the states on free atoms' orbitals, made orthogonal by Löwdin's method, and our own script averages over energy, so counts and shares are approximate.", "A shell's centre is the mean energy of the middle 80% of its filled states, over all its element's atoms, and its marks are the means around their 10% and 90% points. Its count includes its share of the bonds, so a formally empty shell has one too.", "Energies are from the valence-band top, and states are counted down to −12 eV. A shell may have gaps between its marks, so its centre is a mean and needn't be a level. Weight in a distant band can pull a mark far out, and the centre too.", "The U lowers the filled states of the shell that it acts on and raises the empty ones, so these figures depend on its size.", "The shares of the highest filled and the lowest empty state are means over any states that are degenerate with them. Those within 0.3 eV can differ, since a flatter band nearby can outweigh that state.", "The rest of the states lies in shells that aren't named, such as most elements' outer s, or in no orbital, as between the atoms. Most metals' empty p shells aren't projected on, so their neighbours' counts and shares take in part of that weight.", "The remaining notes are on the crystal's structure and ground state.", "In our tests on oxides of divalent Mn or Ni, the gap in r²SCAN with a U was mostly too narrow, by up to 1.8 eV.", "r²SCAN+U+rVV10 can choose the wrong magnetic order, or give one to a crystal that really has none."], "caution": "Some of these results are doubtful; see the notes after them.", "values": {"filled_shells": {"Mn 3d": {"electrons_per_atom": 5.2, "centre_eV": -2.04, "lower_mark_eV": -4.6, "upper_mark_eV": -0.1}, "H 1s": {"electrons_per_atom": 0.8, "centre_eV": -6.71, "lower_mark_eV": -10.5, "upper_mark_eV": -2.0}, "C 2p": {"electrons_per_atom": 2.0, "centre_eV": -7.22, "lower_mark_eV": -10.3, "upper_mark_eV": -5.3}, "O 2p": {"electrons_per_atom": 4.8, "centre_eV": -4.46, "lower_mark_eV": -8.5, "upper_mark_eV": -2.0}}, "shares_within_0.3_eV_of_the_valence_band_top_percent": {"Mn 3d": 54, "O 2p": 38, "H 1s": 3, "C 2p": 1, "the rest": 4}, "shares_within_0.3_eV_of_the_conduction_band_bottom_percent": {"C 2p": 50, "O 2p": 31, "Mn 3d": 5, "H 1s": 1, "the rest": 12}, "shares_of_the_highest_filled_state_percent": {"Mn 3d": 52, "O 2p": 41, "H 1s": 2, "C 2p": 1, "the rest": 3}, "shares_of_the_lowest_empty_state_percent": {"C 2p": 49, "O 2p": 30, "Mn 3d": 7, "H 1s": 1, "the rest": 13}}, "structure": {"cell": {"a": 8.658}, "sites": [["Li", "4a", 0.0814, 0.0814, 0.0814], ["Mn", "4a", 0.6125, 0.6125, 0.6125], ["H", "12b", 0.0288, 0.4526, 0.7621], ["C", "12b", 0.0165, 0.2386, 0.4047], ["O", "12b", 0.0512, 0.1223, 0.3258], ["O", "12b", 0.0513, 0.8565, 0.1453]], "relaxed_in": "r²SCAN+U+rVV10 (U = 1.7 eV on Mn)", "starting_structure": "a calculated one from the Materials Cloud three-dimensional crystals database, as copied in the data set Massive Atomic Diversity"}, "ground_state": {"method": "r²SCAN+U+rVV10", "program": "our DFT code", "energy_above_hull_meV_per_atom": 141, "magnetic_order": "antiferromagnetic", "kind_of_order_is_decided_in_this_method": false}, "notes_on_the_results": {"notes": ["What a shell has below the lowest energy that is counted, as in the 2s bands of N, O and F, is left out, so its count can be short. That limit may run through a band here, so the marks and centres of H 1s and C 2p may depend on it.", "The remaining notes are on the crystal's structure and ground state.", "The magnetic order is undecided, since the lowest states are too close to rank with confidence.", "The gap depends on the order: in r²SCAN+U+rVV10 and on the same k-points, another state, with a net moment of 5.0 μB per formula unit, has a gap that is 0.09 eV narrower."]}, "run_times": {"this_property": ["Our DFT code, r²SCAN+U+rVV10 single point with density of states (56 atoms, 3×3×3 k-mesh, 7×7×7 k-mesh for the density of states, spin-polarised): 15 min on 16 vCPUs (AMD EPYC)."]}}